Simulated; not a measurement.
{"formula": "Zr3RuCu2", "space_group": "P4/mmm", "property": "a calculation that gave no result", "of": {"calculation": "magnetocrystalline anisotropy", "settings": {"functional": "r2SCAN", "self-consistent": false}}, "method": {"name": "magnetocrystalline anisotropy, for the crystal as relaxed in r²SCAN", "program": "dft"}, "notes": ["The remaining notes are on the crystal's structure and ground state.", "r²SCAN can give a metal moments that are too large, or that the real one lacks, and can choose the wrong order."], "caution": "The crystal's structure or ground state is in some doubt; see the notes after the results.", "structure": {"cell": {"a": 3.27, "c": 9.728}, "sites": [["Zr", "1a", 0, 0, 0], ["Zr", "2g", 0, 0, 0.3333], ["Ru", "1d", 0.5, 0.5, 0.5], ["Cu", "2h", 0.5, 0.5, 0.1727]], "relaxed_in": "r²SCAN", "starting_structure": "a calculated one from the Alexandria database"}, "ground_state": {"method": "r²SCAN", "program": "dft", "energy_above_hull_meV_per_atom": 47, "magnetic_order": "ferromagnetic", "kind_of_order_is_decided_in_this_method": false}, "notes_on_the_results": {"notes": ["The anisotropy is not settled, since the spins' response to spin–orbit coupling could not be solved.", "The remaining notes are on the crystal's structure and ground state.", "The magnetic order is undecided, since the lowest states are too close to rank with confidence."]}, "run_times": {"this_calculation": ["r²SCAN single point with force-theorem magnetic anisotropy, stopped by an error (6 atoms, 432 k-points, spin-polarised): 17 s on 16 vCPUs (Intel Xeon)."]}}